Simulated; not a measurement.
{"formula": "SrNi5", "space_group": "P6/mmm", "property": "magnetic moments under pressure", "method": {"name": "r²SCAN, from cells of slightly less and more volume with the shape and atoms relaxed, at 0 K", "program": "dft", "known_error": "In our tests of r²SCAN on three strongly magnetic metals, the net moment's fall with pressure was within 12% of the measured one in two of them, but three times too small in YFe₂, and in 29 crystals whose d ln m/d ln V was 1 or more, another meta-GGA found no magnetic order in half, and typically differed by a factor of two in the rest."}, "notes": ["The remaining notes are on the crystal's structure and ground state.", "r²SCAN can give a metal moments that are too large, or that the real one lacks, and can choose the wrong order."], "structure": {"cell": {"a": 5.025, "c": 3.881}, "sites": [["Sr", "1a", 0, 0, 0], ["Ni", "2c", "1/3", "2/3", 0], ["Ni", "3g", 0.5, 0, 0.5]], "relaxed_in": "r²SCAN", "starting_structure": "a calculated one from the Open Quantum Materials Database"}, "values": {"log_moment_slope_with_log_volume": 0.72, "hydrostatic_bulk_modulus_GPa": 126}, "ground_state": {"method": "r²SCAN", "program": "dft", "energy_above_hull_meV_per_atom": 42, "magnetic_order": "ferromagnetic"}, "notes_on_the_results": {"notes": ["With 2% less and more volume (steps of 0.02 in ln V), and the shape and atoms relaxed, in the same magnetic order, the pressure changes by +2.63 and −2.39 GPa, which is a bulk modulus of 126 GPa. Each 1% of volume changes a by 0.40% and c by 0.21%.", "The integral of the spin density's size, which is 0.60 μB per atom, changes by −1.44% when squeezed and by +1.42% when stretched, so d ln m/d ln V is 0.72. The net moment changes by −0.019 and +0.018 μB per formula unit."]}, "run_times": {"this_property": ["r²SCAN relaxation in a fixed cell, 5 runs (6 atoms, 1,300 k-points, spin-polarised, 1 step): 7 to 10 s each on 16 vCPUs (AMD EPYC), summing to 44 s."]}}